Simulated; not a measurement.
{"step": "Ru(chd)* + O* → Ru(cyclo[CH2CHCHCHCHCH])* + OH*", "abbreviations": {"chd": "1,3-cyclohexadiene, C6H8"}, "face": "Ru(10-15)", "about": "Part of a network of reactions for the thermal atomic layer deposition of Ru on itself. The slab was cut from the crystal at rev-vdW-DF2's lattice (a = 2.711, c = 4.276 Å), and is 7.2 Å thick, with its lowest 50% of atoms held. It has narrow (0001) terraces, between steps of both close-packed sorts. In rev-vdW-DF2's tests of this slab with Cl, CO and an adatom, a finer k-mesh than the energies' moved an energy of adsorption by up to 0.01 eV (0.6%), a wider cell (where the site was the same) by 0.01 eV (0.6%), and more held layers by 0.13 eV (7.0%), where the percentages are of those energies' mean size.", "method": "Plane-wave PAW DFT in our DFT code. rev-vdW-DF2 made the structures and vibrations, from starts that learned potentials proposed, and r²SCAN+rVV10, optB88-vdW and RPBE are single points on those structures. optB88-vdW is close kin to rev-vdW-DF2, so their agreement shows little, and RPBE has no dispersion, so it binds large fragments too weakly. A star marks what is adsorbed. Each fragment is alone in its cell on a clean face, where a film that grows is crowded and rough. Energies are electronic, with no zero-point energy unless they say so. The slab is Ru80, with its lowest 40 atoms held, in a cell of 1.35 nm² by 25 Å, with a dipole correction. Its k-mesh is 2×2 shifted for structures and 3×3 for energies, which are extrapolated from a Gaussian smearing of 0.2 eV. Each energy had a search for lower electronic states. rev-vdW-DF2's also tested for a magnet, and the other methods have spin only where it found one. Wavenumbers are with the slab held still, so by the reduced mass the stretch of a bond to one of its atoms is too low, by up to about half where that atom is much the lighter. Reactants and products are each at their lowest found, and apart, from runs that aren't among those timed here. Atoms count as bonded within 1.22 times the sum of their covalent radii plus 0.1 Å, and hollows of different stacking aren't told apart.", "search": "The learned potential PET-MAD began 18 scans and 40 guesses with the bonds half made, and refined the lowest, which it also tried at 24 other places. Another learned potential climbed from 32 copies of the lowest tops. A second search began from a low pose of Ru(chd)* that DFT had relaxed. DFT tried 6 of the lowest paths, and a lower one may exist. Moves between sites and conformers are taken to be faster than the step. One calculator jumped between all these structures, which is the likely cause of any warning on its trajectory's energy.", "known_errors": ["Against 15 barriers of small molecules on Ru, Rh, Ir and NiAl, derived from measurements (three are those of functionals that match molecular beams, one of them RPBE), the mean absolute error was 0.41 eV (46% of the mean size) in rev-vdW-DF2, 0.50 (55%) in r²SCAN+rVV10, 0.35 (39%) in optB88-vdW and 0.16 (18%) in RPBE. On average rev-vdW-DF2 put the 7 from the gas 0.56 eV (77%) too low, the 5 splittings on the surface 0.29 eV (31%) too low and the 3 recombinations 0.28 eV (22%) too high. In rev-vdW-DF2, 29 differences between them of over 0.2 eV (0.87 on average) were 58% off, and 86% had the right sign. So rev-vdW-DF2 missed our pass mark (0.2 eV and 25%, with differences under 50% off and 85% right in sign). RPBE met it. Trends between faces are barely tested. No measured case had a halogen, a precursor or a large ligand, or was on Mo or a silicide.", "In all 26 whole reactions that were checked against tabulated enthalpies (of metal halides, carbonyls and RuO₄), all four methods put the way from the gaseous precursor to the film too far uphill, by a mean 1.6 to 1.9 eV a molecule (47% to 57% of the mean size). Their spread doesn't show this error, and how it's shared among the steps is unknown.", "A random 162 steps were searched again on PET-MAD alone, about three times as hard and from another seed. In rev-vdW-DF2 its top was over 0.1 eV lower (about 14% of a typical barrier) in 24, and that much higher in 11. Only 10 of the lower ones were converged saddles that lead to the products, and those were at most 0.5 eV lower.", "As a test of the program alone, VASP made r²SCAN+rVV10 single points on the same structures for 1099 steps of smaller fragments without spin. Its barriers differed from our DFT code's by a mean 0.004 eV (0.6% of their mean size), and by at most 0.03."], "outcome": "The top is a saddle that was converged on DFT's forces, with a negative curvature along its mode. DFT relaxations from its two sides gave the structures before and after it. Those could stop at 0.05 eV/Å, so either may be a shelf and no true minimum.", "top_above_the_reactants_eV": {"rev-vdW-DF2": 1.34, "r²SCAN+rVV10": 1.43, "optB88-vdW": 1.39, "RPBE": 1.57, "range": "0.23 eV, 16% of their mean size (0.09 eV without RPBE)"}, "reaction_energy_eV": {"rev-vdW-DF2": -0.03, "r²SCAN+rVV10": -0.02, "optB88-vdW": -0.06, "RPBE": -0.08, "range": "0.06 eV, of values near zero (0.04 eV without RPBE)", "signs": "too near zero to tell"}, "rates": {"about": "By transition-state theory, at kT/h over the highest in free energy of the top and the two sides, with no tunnelling, diffusion or count of equivalent paths. Where two fragments meet, a constant is per site, and is to be multiplied by both coverages. The adsorbate's atoms vibrate harmonically on a rigid slab, with imaginary modes and those under 50 cm⁻¹ raised to that, which understates the entropy of what is loosely bound.", "°C": [200, 300, 400], "forward": {"rev-vdW-DF2_zero_point_change_to_the_top_eV": -0.14, "rev-vdW-DF2_prefactor_over_the_top_at_300_°C_per_s": "3.9e+12", "log10_rate_constant_per_s": {"rev-vdW-DF2": [-0.3, 2.0, 3.7], "r²SCAN+rVV10": [-1.2, 1.3, 3.0], "optB88-vdW": [-0.7, 1.6, 3.3], "RPBE": [-2.7, 0.0, 2.0], "range": [2.4, 2.0, 1.7], "range_without_RPBE": [0.9, 0.7, 0.7]}}, "backward": {"rev-vdW-DF2_zero_point_change_to_the_top_eV": -0.16, "rev-vdW-DF2_prefactor_over_the_top_at_300_°C_per_s": "1.3e+12", "log10_rate_constant_per_s": {"rev-vdW-DF2": [-0.8, 1.5, 3.1], "r²SCAN+rVV10": [-1.6, 0.8, 2.5], "optB88-vdW": [-1.5, 0.9, 2.5], "RPBE": [-3.7, -0.9, 1.1], "range": [2.9, 2.4, 2.0], "range_without_RPBE": [0.8, 0.7, 0.6]}}}, "in_rev-vdW-DF2": {"apart": {"Ru(chd)*": "Ru to 5 Ru; C to 1 Ru; C to 2 Ru", "O*": "O to 2 Ru", "Ru(cyclo[CH2CHCHCHCHCH])*": "Ru to 5 Ru; C to 1 Ru (×4)", "OH*": "O to 2 Ru"}, "along_the_path": {"before": {"eV_against_the_top_on_the_structures_mesh": -0.63, "parting_C11–H12_Å": 1.15, "forming_H12–O16_Å": 2.14, "bonded": "Ru to 5 Ru; C to 1 Ru; C to 2 Ru; O to 3 Ru"}, "top": {"eV_against_the_top_on_the_structures_mesh": 0.0, "parting_C11–H12_Å": 1.5, "forming_H12–O16_Å": 1.25, "bonded": "Ru to 5 Ru; C to 1 Ru; C to 2 Ru; O to 3 Ru"}, "after": {"eV_against_the_top_on_the_structures_mesh": -0.24, "parting_C11–H12_Å": 2.41, "forming_H12–O16_Å": 0.98, "bonded": "Ru to 5 Ru; C to 1 Ru (×2); C to 2 Ru; O to 3 Ru"}}, "at_the_top": {"bonds_to_the_slab_Å": {"Ru1–Ru(s)": [2.51, 2.6, 2.6, 2.6, 2.67], "C4–Ru(s)": [2.14], "C6–Ru(s)": [2.28, 2.37], "O16–Ru(s)": [2.07, 2.12, 2.15]}, "own_bonds_Å": {"C2–C4": 1.44, "C4–C6": 1.45, "C6–C8": 1.53, "Ru1–C11": 2.3, "C8–C11": 1.53, "Ru1–C14": 2.1, "C2–C14": 1.43, "C11–C14": 1.46, "H12–O16": 1.25}, "bader_charge_e": -0.86, "bader_charges_e": {"Ru1": 0.19, "C2": -0.09, "C4": -0.11, "C6": -0.19, "C8": 0.06, "C11": -0.2, "C14": -0.13, "O16": -0.97}, "work_function_eV": {"clean": 4.87, "with_it": 4.23}, "d_band_centre_of_the_bonded_atoms_when_clean_eV": -1.43, "largest_move_of_a_slab_atom_Å": 0.15, "wavenumbers_cm-1": "1370i 90 106 126 145 171 190 231 256 283 328 335 380 486 510 528 540 579 720 770 784 801 839 867 903 916 954 1014 1037 1068 1081 1115 1175 1222 1261 1276 1312 1363 1388 1405 1422 2616 2864 2930 2971 3030 3043 3070", "structure_Å": "Ru1 0.00 0.00 0.62; C2 1.92 0.56 2.30; H3 2.67 -0.21 2.51; C4 2.39 1.89 2.01; H5 3.44 2.13 2.17; C6 1.42 2.93 1.76; H7 1.84 3.97 1.95; C8 0.00 2.77 2.32; H9 -0.01 3.23 3.33; H10 -0.72 3.35 1.71; C11 -0.46 1.32 2.45; H12 -1.57 1.14 1.45; H13 -1.29 1.21 3.16; C14 0.56 0.29 2.63; H15 0.34 -0.62 3.21; O16 -2.68 1.27 0.89; Ru(s) -0.25 1.47 -1.51; Ru(s) 0.06 -1.34 -1.50; Ru(s) -2.27 -0.16 -0.62; Ru(s) 1.95 1.69 -0.07; Ru(s) 2.26 -1.05 -0.12; Ru(s) 1.73 4.36 -0.11; Ru(s) -2.62 2.56 -0.73; Ru(s) -4.60 0.96 -0.02"}}, "doubts": ["Some of these results are doubtful; see the notes after them."], "notes_on_the_results": {"doubts": ["Ru(cyclo[CH2CHCHCHCHCH])* has a ring that lies on the slab, and holds its Ru by only one carbon, so it's well on the way to splitting."]}, "run_times": ["a search for a fragment's poses with the learned potential PET-MAD (95 atoms): 909 s on 16 vCPUs (AMD EPYC).", "a search for a step's saddles with the learned potential PET-MAD, 2 runs (96 atoms): 1,267 to 2,001 s each on 16 vCPUs (Intel Xeon).", "rev-vdW-DF2 search for a saddle and its ends in our DFT code, with the learned potential PET-MAD choosing the steps, 3 runs (96 atoms): 917 to 1,747 s each on 16 vCPUs (AMD EPYC, Intel Xeon).", "rev-vdW-DF2 relaxation of a slab in our DFT code (80 atoms): 45 s on 16 vCPUs (AMD EPYC).", "rev-vdW-DF2 single point on a slab in our DFT code, with a search for lower electronic states, 3 runs (80 to 96 atoms): 31 to 623 s each on 16 vCPUs (AMD EPYC, Intel Xeon).", "r²SCAN+rVV10 single point on a slab in our DFT code, with a search for lower electronic states, 2 runs (80 to 96 atoms): 170 to 280 s each on 16 vCPUs (AMD EPYC).", "optB88-vdW single point on a slab in our DFT code, with a search for lower electronic states, 2 runs (80 to 96 atoms): 45 to 70 s each on 16 vCPUs (AMD EPYC).", "RPBE single point on a slab in our DFT code, with a search for lower electronic states, 2 runs (80 to 96 atoms): 39 to 111 s each on 16 vCPUs (AMD EPYC, Intel Xeon).", "searches for saddles and their ends with a learned potential, and not DFT (96 atoms): 30 s on one shared H100.", "rev-vdW-DF2 force constants of an adsorbate by finite differences in our DFT code, 3 runs (96 atoms): 751 to 1,931 s each on 16 vCPUs (AMD EPYC, Intel Xeon)."]}